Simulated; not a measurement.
{"formula": "YNi2B2C", "space_group": "I4/mmm", "property": "sound speeds, the Debye temperature, and rough estimates of the thermal conductivity", "method": {"name": "Christoffel's equation for sound, starting from the crystal as relaxed in r²SCAN+rVV10", "program": "dft", "run_in": "r²SCAN+rVV10", "by_quantity": ["Debye temperature, longitudinal speed of sound, transverse speed of sound: r²SCAN+rVV10, from the elastic constants"], "in_general": "The elastic constants, from strained cells in the ground state's own method, give the speeds and the Debye temperature. Cahill's model gives the conductivity of a glass, and Slack's formula a rough one for the crystal, with no scattering calculated and the anharmonicity guessed from Poisson's ratio. In our test on 51 measured crystals, with r²SCAN's elastic constants, Slack's was typically off by a factor of 2.6, either way. The ground state's own program gives the stresses. Our own scripts fit the elastic constants to them, and apply the published formulas."}, "values": {"longitudinal_sound_speed_of_a_polycrystal_in_km/s": 7.04, "shear_sound_speed_of_a_polycrystal_in_km/s": 3.65, "Debye_mean_of_the_sound_speeds_in_km/s": 4.05, "highest_sound_speed_in_any_direction_in_km/s": 7.71, "lowest_sound_speed_in_any_direction_in_km/s": 3.31, "acoustic_impedance_of_a_polycrystal_in_MRayl": 43.8, "Debye_temperature_from_the_elastic_constants_in_K": 547, "least_lattice_thermal_conductivity_at_300_K_by_Cahill's_model_in_W/(m_K)": 1.31, "lattice_thermal_conductivity_at_300_K_by_Slack's_formula_in_W/(m_K)": null}, "structure": {"cell": {"a": 3.511, "c": 10.385}, "sites": [["Y", "2a", 0, 0, 0], ["Ni", "4d", 0, 0.5, 0.25], ["B", "4e", 0, 0, 0.3563], ["C", "2b", 0, 0, 0.5]], "relaxed_in": "r²SCAN+rVV10", "starting_structure": "a calculated one from the Materials Project"}, "notes_on_the_results": {"notes": ["Sound, from the elastic constants by the DFT code's r²SCAN+rVV10: in a polycrystal 7.04 km/s lengthwise and 3.65 in shear, from a bulk modulus of 198 GPa, a shear modulus of 82.9 GPa and a density of 6.22 g/cm³. Its acoustic impedance is 43.8 MRayl.", "The three waves' speeds in km/s are 7.01, 4.78 and 3.31 along a; 6.80, 3.31 and 3.31 along c. Over all directions they range from 3.31 to 7.71.", "Debye temperature: 547 K, from a mean speed of 4.05 km/s, which is over the single crystal's directions and weights the slowest waves most.", "Cahill's model gives 1.31 W/(m K) at 300 K for the conductivity that its lattice would have as a glass, which is roughly the least that it could have.", "In r²SCAN+rVV10 it is a metal, whose electrons carry and scatter heat, so Slack's estimate is left out."]}, "run_times": {"this_calculation": ["r²SCAN+rVV10 relaxation in a fixed cell for the elastic constants, 4 runs (6 atoms, 19×19×19 k-mesh): from 50 s (5 steps) to 95 s (4 steps) on 16 vCPUs (AMD EPYC), summing to 4.8 min."]}}